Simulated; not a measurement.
{"fragment": "CH3C(CH3)N", "formula": "C3H6N", "face": "η₂-CuAl(001)", "about": "Part of a network of reactions for the thermal atomic layer deposition of CuAl on itself. The slab was cut from the crystal at rev-vdW-DF2's lattice (a = 12.064, b = 4.085, c = 6.914 Å), and is 11.3 Å thick, with its lowest 70% of atoms held and Al and Cu outermost. That cell is monoclinic, with β = 124.9°. In rev-vdW-DF2 it had the lowest surface energy of 43 endings of 6 low-index faces that aren't polar, each in its smallest cell, at chemical potentials midway between those of the film's equilibria with its two neighbouring solids. In rev-vdW-DF2's tests of this slab with Cl, CO and an adatom, a finer k-mesh than the energies' moved an energy of adsorption by up to 0.02 eV (1.6%), a wider cell (where the site was the same) by 0.01 eV (1.1%), and more held layers by 0.05 eV (3.6%), where the percentages are of those energies' mean size. The film is taken to be this form of the crystal, though it may grow in another, or be amorphous.", "method": "Plane-wave PAW DFT. rev-vdW-DF2 made the structures and vibrations, from starts that learned potentials proposed, and r²SCAN+rVV10, optB88-vdW and RPBE are single points on those structures. optB88-vdW is close kin to rev-vdW-DF2, so their agreement shows little, and RPBE has no dispersion, so it binds large fragments too weakly. A star marks what is adsorbed. Each fragment is alone in its cell on a clean face, where a film that grows is crowded and rough. Energies are electronic, with no zero-point energy unless they say so. The slab is Al60Cu55, with its lowest 80 atoms held, in a cell of 1.23 nm² by 27.5 Å, with a dipole correction. Its k-mesh is 2×2 shifted for structures and 3×3 shifted for energies, which are extrapolated from a Gaussian smearing of 0.2 eV. Each energy had a search for lower electronic states. rev-vdW-DF2's also tested for a magnet, and the other methods have spin only where it found one. Free molecules and solids were relaxed in rev-vdW-DF2 too, in cells and meshes of their own, and each method has one cutoff for them and the slab. Atoms count as bonded within 1.22 times the sum of their covalent radii plus 0.1 Å, and hollows of different stacking aren't told apart. Wavenumbers are with the slab held still, so by the reduced mass the stretch of a bond to one of its atoms is too low, by up to about half where that atom is much the lighter.", "search": "The learned potential PET-MAD relaxed 112 starts, which were made by docking it at random sites. It then tried 64 changes to the lowest. Another learned potential relaxed 144 more starts. DFT relaxed 1 of the proposed structures.", "known_errors": ["Against 9 binding energies of H, O and small molecules on Ru, Rh and Ir, derived from measurements, the mean absolute error was 0.33 eV (29% of the mean size) in rev-vdW-DF2, 0.49 (43%) in r²SCAN+rVV10, 0.33 (29%) in optB88-vdW and 0.29 (25%) in RPBE. In rev-vdW-DF2, all of them were too strong. RPBE's error is mostly that of NH₃ and two alkanes, which it binds too weakly or not at all. In rev-vdW-DF2, 7 differences between them of over 0.2 eV (0.61 on average) were 25% off, and 100% had the right sign. So rev-vdW-DF2 missed our pass mark (0.2 eV and 25%, with differences under 50% off and 85% right in sign). Trends between faces are barely tested. No measured case had a halogen, a precursor or a large ligand, or was on Mo or a compound.", "A random 75 early fragments were searched again, about three times as hard and from another seed. In rev-vdW-DF2 that found a state over 0.1 eV lower (3% of a mean formation energy) in 6 of them, by at most 0.8 eV. The larger ones among them had had about 50 to 65 starts on PET-MAD, where later ones have 112."], "formation_energy_eV": {"reaction": "3 CH4(g) + NH3(g) → CH3C(CH3)N* + 4.5 H2(g)", "rev-vdW-DF2": 1.56, "r²SCAN+rVV10": 1.98, "optB88-vdW": 1.37, "RPBE": 2.57, "range": "1.20 eV, 64% of their mean size (0.61 eV without RPBE)", "signs": "agree"}, "in_rev-vdW-DF2": {"bonded": "N to 2 Al", "bonds_to_the_slab_Å": {"N10–Al(s)": [2.0, 2.01]}, "own_bonds_Å": {"C1–C5": 1.5, "C5–C6": 1.5, "C5–N10": 1.29}, "bader_charge_e": -0.91, "bader_charges_e": {"C1": 0.0, "C5": 0.67, "C6": 0.0, "N10": -1.68}, "work_function_eV": {"clean": 4.09, "with_it": 3.39}, "largest_move_of_a_slab_atom_Å": 0.53, "wavenumbers_cm-1": "40 66 83 97 109 202 243 269 424 481 626 824 898 910 1058 1058 1220 1348 1352 1401 1413 1424 1425 1595 2924 2928 2980 2984 3006 3007", "structure_Å": "C1 0.00 0.00 3.56; H2 -0.88 -0.22 4.19; H3 0.21 -0.88 2.93; H4 0.85 0.16 4.25; C5 -0.25 1.24 2.74; C6 -0.40 2.51 3.52; H7 -0.74 3.34 2.88; H8 0.57 2.80 3.96; H9 -1.11 2.39 4.35; N10 -0.32 1.20 1.46; Al(s) -0.44 2.73 0.16; Al(s) -0.24 -0.38 0.23"}, "run_times": ["a search for a fragment's poses with the learned potential PET-MAD (125 atoms): 815 s on 16 vCPUs (AMD EPYC).", "relaxations with a learned potential, and not DFT (125 atoms): 21 s on one shared H100.", "rev-vdW-DF2 relaxation of a slab, 2 runs (115 to 125 atoms): 109 to 338 s each on 16 vCPUs (Intel Xeon).", "rev-vdW-DF2 single point on a slab, with a search for lower electronic states, 3 runs (115 to 125 atoms): 61 to 1,097 s each on 16 vCPUs (Intel Xeon).", "r²SCAN+rVV10 single point on a slab, with a search for lower electronic states, 2 runs (115 to 125 atoms): 171 to 498 s each on 16 vCPUs (AMD EPYC, Intel Xeon).", "optB88-vdW single point on a slab, with a search for lower electronic states, 2 runs (115 to 125 atoms): 82 to 266 s each on 16 vCPUs (AMD EPYC, Intel Xeon).", "RPBE single point on a slab, with a search for lower electronic states, 2 runs (115 to 125 atoms): 43 to 109 s each on 16 vCPUs (AMD EPYC, Intel Xeon).", "rev-vdW-DF2 force constants of an adsorbate by finite differences in the DFT code, 2 runs (125 atoms): 751 to 1,303 s each on 16 vCPUs (AMD EPYC, Intel Xeon)."]}